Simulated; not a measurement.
{"formula": "Cs3TlV2O8", "space_group": "P-3m1", "property": "electric field gradients and quadrupole couplings", "method": {"name": "r²SCAN", "program": "dft", "known_error": "In our tests on 74 crystals, 83 quadrupole couplings of various elements lay typically 10% from the measured ones, and within 25% four times in five, though small ones can be far off."}, "notes": ["The gradients are for atoms at rest. Vzz is the tensor's principal value of largest size. A coupling is the size of eQVzz/h, for the isotope's tabulated quadrupole moment Q (Stone, IAEA, INDC(NDS)-0833, 2021). A site's number counts its element's sites in the structure's order.", "Spin–orbit coupling is left out, which can move the gradients at and beside Tl. In our tests it moved some heavy elements' by next to nothing, and Bi's in Bi₂Se₃ by over half.", "We haven't compared a gradient at Tl with measurement, so the known error doesn't cover it.", "The remaining notes are on the crystal's structure and ground state.", "In a chromate or an alkali metal's vanadate, the gap in r²SCAN can be too wide, as four were by 15 to 23% in our tests."], "structure": {"cell": {"a": 6.071, "c": 8.265}, "sites": [["Cs", "1a", 0, 0, 0], ["Cs", "2d", "1/3", "2/3", 0.2746], ["Tl", "1b", 0, 0, 0.5], ["V", "2d", "1/3", "2/3", 0.7199], ["O", "2d", "1/3", "2/3", 0.9202], ["O", "6i", 0.1763, 0.8237, 0.6555]], "relaxed_in": "r²SCAN", "starting_structure": "a calculated one from the Alexandria database"}, "values": {"sites": {"Cs1": {"Vzz_1e21_V_per_m2": -4.07, "asymmetry": 0.0, "isotope": "133Cs", "quadrupole_coupling_size_MHz": 0.338, "highest_NQR_line_MHz": 0.072}, "Cs2": {"Vzz_1e21_V_per_m2": 3.9, "asymmetry": 0.0, "isotope": "133Cs", "quadrupole_coupling_size_MHz": 0.323, "highest_NQR_line_MHz": 0.069}, "Tl": {"Vzz_1e21_V_per_m2": 3.08, "asymmetry": 0.0}, "V": {"Vzz_1e21_V_per_m2": -1.04, "asymmetry": 0.0, "Vzz_axis": "along c (towards a neighbouring O)", "isotope": "51V", "quadrupole_coupling_size_MHz": 1.31, "highest_NQR_line_MHz": 0.281}, "O1": {"Vzz_1e21_V_per_m2": 0.81, "asymmetry": 0.0, "isotope": "17O", "quadrupole_coupling_size_MHz": 0.501, "highest_NQR_line_MHz": 0.15}, "O2": {"Vzz_1e21_V_per_m2": 6.5, "asymmetry": 0.2, "isotope": "17O", "quadrupole_coupling_size_MHz": 4.02, "highest_NQR_line_MHz": 1.2}}}, "ground_state": {"method": "r²SCAN", "program": "dft", "energy_above_hull_meV_per_atom": 22, "magnetic_order": "none"}, "notes_on_the_results": {"notes": ["By Löwdin's projections, V's d orbitals hold 3.31 electrons, and dxy + dx²−y² − (dxz + dyz)/2 − dz² is −0.12, with z along the axis of Vzz. These counts move charge from anions to cations, so they compare only between sites with like neighbours, and to about 0.03 electron. A positive imbalance makes Vzz more positive, but uneven p orbitals, which aren't counted, often outweigh it."]}, "run_times": {"this_property": ["r²SCAN single point with electric field gradients (14 atoms, 144 k-points): 17 s on 4 vCPUs (Intel Xeon).", "r²SCAN single point (14 atoms, 144 k-points): 25 s on 4 vCPUs (Intel Xeon).", "Together these used 2.8 vCPU-minutes."]}}